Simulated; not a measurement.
{"material": "amorphous SiO₂/largely crystalline HfO₂ with an oxide layer of 75% Zr and 25% Pr", "family": "dipole layers between amorphous silica and largely crystalline hafnia", "design": {"dopant": "Pr", "codopant": "Zr", "share": 75}, "added_cations_1e14_per_cm2": {"Pr": 1.81, "Zr": 5.44}, "method": "Learned potentials made this structure. NEP89 quenched the two films, and PET-MAD relaxed them, and then, with every mass set to 25 u, melted the middle of the stack at 5000 K, held it at 3200 K for 4.5 ps, cooled it to 1400 K in 9 ps and then to 100 K, and relaxed it. r²SCAN in our DFT code at 500 eV (PAW, Γ point, dipole correction) then relaxed it for up to 12 steps, towards 0.12 eV/Å. Atoms tagged 0 stayed where the potentials put them, and those tagged 2 moved as one body. The undoped stacks' and crystalline oxides' values were calculated beforehand in our DFT code, with the same PAW files. A threshold shift is the vacuum step of a blank, which is the same stack with a layer of HfO₂, less this stack's. The learned potential is poor for open 4f shells, so it melted La in place of Pr, and only the DFT relaxation tells the two apart. There Pr is trivalent, with its 4f electrons held in the core, so their levels are left out of the gap.", "check_against_measurements": "This method missed its check: for six elements, differences between mean shifts were 0.32 V off, where 0.25 was allowed and predicting no change gives 0.44. That supports a large change's direction, and not its size. The other quantities are unchecked. No measured shift was compared for Pr. No measured shift was compared for Zr.", "limits": "There is no silicon channel, gate metal or fixed charge, and the layer was put at the interface by hand. The potentials have no explicit long-range electrostatics. PET-MAD's energies favour large dipoles more than r²SCAN's do, so it probably exaggerates differences between layers. The slab's free faces can set its gap. The melt's height is fixed by an assumed volume for each oxide, which the added thickness mostly repeats.", "note": "This is one small glass. Its step scatters from glass to glass by 0.6 to 1.2 V, depending on the layer, so only the mean of many is a prediction. A state's shares are as our DFT code divides it among the atoms, and another division would give other shares.", "caution": "Some of these results are doubtful; see the notes after them.", "zero_of_the_shifts": "The blank only adds HfO₂ to HfO₂, which should shift nothing, yet its vacuum step lies 0.26 ± 0.05 V from that of the stack with no layer, for an unknown cause. So the zero of these shifts is unsure by about that much, and those from the blank were mostly more negative than the measured ones.", "threshold_shift_of_all_cells_V": {"mean": -0.261, "standard_error": 0.068, "cells": 128, "mean_from_the_stack_with_no_layer": 0.004}, "r2SCAN": {"vacuum_step_hafnia_less_silica_eV": -1.104, "slab_gap_eV": 4.182, "highest_filled_state_shares": {"O": 0.94, "Si": 0.0, "Hf": 0.05, "Pr": 0.0, "Zr": 0.0}, "lowest_empty_state_shares": {"O": 0.41, "Si": 0.01, "Hf": 0.15, "Pr": 0.02, "Zr": 0.41}, "threshold_shift_V": 0.37, "largest_force_left_eV_per_angstrom": 0.087, "dopants": {"Pr": {"effective_coordination_number": 5.26, "oxygen_bond_angstrom": 2.352, "share_of_its_oxygens_on_Si": 0.45, "share_of_its_oxygens_on_Hf": 0.82}, "Zr": {"effective_coordination_number": 5.01, "oxygen_bond_angstrom": 2.065, "share_of_its_oxygens_on_Si": 0.59, "share_of_its_oxygens_on_Hf": 0.59}}, "Si_O_Si_bridges": 36, "oxygens_on_one_Si": 24, "O_O_bonds": 0}, "structure_from_the_learned_potentials": {"cell_angstrom": [10.5, 10.5, 29.0], "elements": "O O Si O O O O O O O Si O O O Si Si O O Si Si O O Si Si O O Si O Si Si O Si Si Si Si Si O Si Si O Si O Si O O O O O Si O O O O O O Si O O O O O O O Si O O Si O O O O O O Hf Hf Hf O O O Hf O O O O O Hf O O O Hf Hf Hf O O O Hf O O O O O Hf O O O O O O O Hf O O O O Hf O Hf O O Hf Hf O O O Hf O O O O O Hf O Hf Hf Hf Hf O Hf O O O Hf O Hf Pr Zr O Zr O O O O Zr O O O O O Zr O Zr Pr O O O Zr O", "tags": "10100010110100101111011010000011100011111111101011110000100000100001011122112221211122111112122221211212212122121111121221112222222111121112222111111111111111111111111", "positions_angstrom": [[8.412, 8.533, 9.976], [10.096, 2.97, 5.982], [0.211, 0.53, 11.002], [10.276, 7.886, 8.105], [8.275, 9.634, 7.461], [0.673, 5.413, 7.223], [7.727, 3.333, 10.135], [6.567, 9.819, 5.316], [0.979, 6.296, 9.716], [9.816, 10.046, 11.898], [7.968, 6.648, 6.331], [2.047, 8.139, 15.595], [10.433, 0.871, 7.526], [6.603, 4.826, 8.323], [7.59, 7.468, 10.918], [10.237, 1.318, 5.971], [10.06, 1.607, 18.024], [8.935, 2.466, 15.755], [8.437, 0.987, 15.284], [3.085, 8.152, 12.436], [8.426, 7.992, 5.475], [3.554, 2.521, 11.108], [3.442, 7.462, 15.176], [3.906, 7.888, 7.881], [1.365, 1.135, 11.957], [9.047, 0.356, 5.347], [1.273, 0.52, 8.357], [5.052, 3.951, 6.501], [8.095, 9.594, 5.849], [8.754, 8.41, 8.413], [5.618, 4.722, 10.853], [5.083, 9.037, 10.61], [3.121, 2.787, 9.536], [2.573, 0.771, 5.817], [4.541, 2.48, 6.952], [5.128, 10.182, 5.982], [3.938, 8.176, 13.821], [0.771, 5.484, 16.913], [4.258, 4.574, 14.846], [1.874, 0.676, 16.66], [6.91, 4.715, 9.91], [5.989, 7.7, 10.852], [0.622, 5.433, 11.028], [2.935, 4.39, 9.627], [1.666, 4.574, 12.011], [2.347, 10.496, 7.253], [6.321, 9.069, 14.534], [4.578, 6.407, 7.732], [9.314, 3.166, 9.9], [10.052, 4.258, 10.822], [7.85, 5.954, 10.422], [9.776, 1.69, 10.328], [7.896, 7.128, 7.9], [5.435, 1.147, 6.664], [3.135, 2.264, 6.156], [9.962, 4.317, 6.944], [7.55, 0.94, 13.938], [4.354, 2.448, 8.558], [2.32, 7.533, 7.642], [6.473, 6.124, 5.973], [8.878, 5.3, 6.22], [1.109, 0.936, 5.136], [4.261, 8.686, 9.255], [0.96, 6.769, 8.117], [9.624, 3.639, 8.391], [4.681, 8.892, 6.867], [5.628, 5.337, 7.124], [1.862, 1.928, 8.999], [3.78, 10.468, 5.058], [8.123, 7.672, 12.433], [0.055, 6.35, 12.274], [0.856, 10.2, 9.693], [5.702, 5.582, 21.932], [6.957, 2.08, 23.513], [8.427, 0.369, 18.619], [5.908, 9.127, 19.899], [8.425, 5.584, 22.118], [5.702, 2.08, 21.931], [5.665, 0.331, 23.888], [8.499, 7.308, 18.587], [5.663, 7.336, 23.887], [7.035, 0.298, 20.163], [4.256, 0.945, 13.6], [3.299, 5.897, 14.805], [0.41, 3.832, 23.879], [9.541, 7.332, 22.406], [2.113, 2.948, 19.007], [9.671, 7.617, 20.184], [5.801, 4.978, 14.823], [2.791, 2.069, 12.924], [0.521, 2.058, 16.047], [6.959, 9.078, 23.513], [4.691, 9.34, 18.199], [3.177, 2.083, 22.127], [5.705, 9.077, 21.93], [9.539, 3.832, 22.405], [0.411, 0.331, 23.88], [3.766, 3.703, 16.134], [8.427, 9.081, 22.119], [7.485, 5.458, 18.738], [3.325, 6.74, 11.696], [4.289, 7.335, 22.417], [9.03, 4.731, 14.011], [8.106, 7.33, 23.936], [2.851, 3.832, 23.939], [4.553, 7.417, 20.208], [5.663, 3.834, 23.888], [0.535, 3.866, 16.932], [8.104, 3.832, 23.932], [1.702, 9.081, 23.513], [9.706, 3.534, 20.127], [0.409, 7.332, 23.88], [7.681, 0.179, 16.497], [1.777, 0.308, 19.803], [5.742, 1.897, 19.801], [7.034, 7.427, 20.104], [0.522, 2.071, 19.833], [0.453, 5.576, 21.923], [2.189, 5.712, 17.675], [1.703, 5.58, 23.512], [6.958, 5.582, 23.513], [4.521, 7.688, 16.351], [4.458, 0.316, 20.257], [10.037, 0.375, 15.273], [9.54, 0.333, 22.407], [3.174, 9.084, 22.127], [2.85, 0.332, 23.942], [3.175, 5.584, 22.126], [0.45, 2.08, 21.925], [8.106, 0.33, 23.935], [4.291, 0.333, 22.418], [7.311, 2.13, 18.554], [0.399, 4.76, 13.784], [3.132, 0.308, 18.379], [0.671, 8.962, 19.776], [4.291, 3.834, 22.416], [4.935, 3.804, 20.075], [3.602, 3.876, 18.106], [9.88, 8.323, 14.821], [0.452, 9.077, 21.925], [8.423, 2.081, 22.119], [1.704, 2.081, 23.511], [2.849, 7.332, 23.94], [5.88, 5.758, 19.865], [8.765, 3.804, 17.897], [6.268, 8.868, 16.509], [9.904, 9.096, 17.969], [3.244, 7.374, 18.529], [6.065, 10.228, 11.15], [1.962, 7.476, 19.967], [3.863, 9.323, 11.643], [0.742, 5.841, 15.346], [5.933, 10.497, 13.181], [7.342, 9.105, 18.376], [9.976, 6.118, 17.657], [9.739, 0.288, 20.231], [4.573, 5.669, 18.35], [1.252, 2.865, 14.293], [0.577, 9.259, 16.249], [7.476, 7.333, 16.598], [3.757, 4.832, 11.434], [7.531, 6.328, 14.429], [2.021, 9.005, 18.0], [1.576, 8.564, 12.687], [4.45, 1.93, 18.182], [10.115, 8.358, 12.875], [3.857, 3.845, 13.399]]}, "structure_after_r2SCAN": {"cell_angstrom": [10.5, 10.5, 29.0], "elements": "O O Si O O O O O O O Si O O O Si Si O O Si Si O O Si Si O O Si O Si Si O Si Si Si Si Si O Si Si O Si O Si O O O O O Si O O O O O O Si O O O O O O O Si O O Si O O O O O O Hf Hf Hf O O O Hf O O O O O Hf O O O Hf Hf Hf O O O Hf O O O O O Hf O O O O O O O Hf O O O O Hf O Hf O O Hf Hf O O O Hf O O O O O Hf O Hf Hf Hf Hf O Hf O O O Hf O Hf Pr Zr O Zr O O O O Zr O O O O O Zr O Zr Pr O O O Zr O", "tags": "10100010110100101111011010000011100011111111101011110000100000100001011122112221211122111112122221211212212122121111121221112222222111121112222111111111111111111111111", "positions_angstrom": [[8.43, 8.511, 9.979], [10.096, 2.97, 5.982], [0.117, 0.518, 10.955], [10.276, 7.886, 8.105], [8.275, 9.634, 7.461], [0.673, 5.413, 7.223], [7.681, 3.314, 10.127], [6.567, 9.819, 5.316], [0.959, 6.275, 9.702], [9.687, 10.073, 11.858], [7.968, 6.648, 6.331], [1.679, 8.05, 15.6], [10.433, 0.871, 7.526], [6.603, 4.826, 8.323], [7.547, 7.445, 10.857], [10.237, 1.318, 5.971], [9.642, 1.536, 17.923], [8.531, 2.476, 15.704], [8.042, 0.997, 15.22], [2.961, 8.134, 12.384], [8.426, 7.992, 5.475], [3.472, 2.526, 11.107], [3.073, 7.393, 15.166], [3.906, 7.888, 7.881], [1.235, 1.163, 11.915], [9.047, 0.356, 5.347], [1.273, 0.52, 8.357], [5.052, 3.951, 6.501], [8.095, 9.594, 5.849], [8.754, 8.41, 8.413], [5.585, 4.74, 10.848], [5.053, 9.033, 10.554], [3.105, 2.785, 9.522], [2.573, 0.771, 5.817], [4.541, 2.48, 6.952], [5.128, 10.182, 5.982], [3.601, 8.141, 13.857], [0.352, 5.421, 16.856], [4.067, 4.634, 14.79], [1.434, 0.602, 16.524], [6.88, 4.703, 9.911], [5.963, 7.695, 10.701], [0.576, 5.41, 10.999], [2.924, 4.389, 9.591], [1.615, 4.564, 11.988], [2.347, 10.496, 7.253], [6.0, 9.064, 14.418], [4.578, 6.407, 7.732], [9.263, 3.15, 9.878], [10.014, 4.215, 10.824], [7.844, 5.934, 10.393], [9.699, 1.661, 10.25], [7.896, 7.128, 7.9], [5.435, 1.147, 6.664], [3.135, 2.264, 6.156], [9.962, 4.317, 6.944], [7.203, 0.98, 13.85], [4.354, 2.448, 8.558], [2.32, 7.533, 7.642], [6.473, 6.124, 5.973], [8.878, 5.3, 6.22], [1.109, 0.936, 5.136], [4.142, 8.711, 9.261], [0.96, 6.769, 8.117], [9.624, 3.639, 8.391], [4.681, 8.892, 6.867], [5.628, 5.337, 7.124], [1.85, 1.93, 8.983], [3.78, 10.468, 5.058], [8.001, 7.659, 12.391], [-0.031, 6.345, 12.211], [0.828, 10.193, 9.682], [5.23, 5.533, 21.815], [6.485, 2.031, 23.396], [7.98, 0.33, 18.512], [5.434, 9.098, 19.767], [7.953, 5.535, 22.001], [5.231, 2.032, 21.814], [5.193, 0.282, 23.771], [8.038, 7.257, 18.481], [5.191, 7.288, 23.77], [6.58, 0.243, 20.055], [3.979, 0.95, 13.56], [2.946, 5.831, 14.759], [-0.062, 3.784, 23.762], [9.07, 7.284, 22.289], [1.765, 2.574, 18.707], [9.202, 7.575, 20.074], [5.55, 5.201, 14.728], [2.587, 2.146, 12.909], [0.119, 2.028, 15.95], [6.487, 9.03, 23.396], [4.26, 9.403, 18.072], [2.706, 2.034, 22.01], [5.234, 9.029, 21.813], [9.068, 3.784, 22.288], [-0.061, 0.283, 23.763], [3.646, 3.71, 16.063], [7.955, 9.033, 22.002], [7.034, 5.402, 18.625], [3.261, 6.743, 11.637], [3.817, 7.286, 22.3], [8.821, 4.71, 13.862], [7.635, 7.282, 23.819], [2.38, 3.784, 23.822], [4.084, 7.385, 20.084], [5.192, 3.786, 23.771], [0.111, 3.81, 16.884], [7.632, 3.784, 23.815], [1.23, 9.032, 23.396], [9.337, 3.477, 20.003], [-0.062, 7.283, 23.763], [7.249, 0.185, 16.404], [1.327, 0.216, 19.791], [5.327, 1.858, 19.696], [6.559, 7.391, 19.972], [0.097, 1.952, 19.718], [-0.019, 5.528, 21.806], [1.768, 5.604, 17.63], [1.231, 5.531, 23.395], [6.487, 5.534, 23.396], [4.147, 7.62, 16.343], [3.996, 0.309, 20.155], [9.615, 0.358, 15.202], [9.068, 0.284, 22.29], [2.703, 9.036, 22.01], [2.379, 0.284, 23.825], [2.704, 5.535, 22.009], [-0.022, 2.031, 21.808], [7.634, 0.282, 23.818], [3.819, 0.284, 22.302], [6.925, 2.116, 18.504], [0.181, 4.746, 13.702], [2.674, 0.369, 18.334], [0.234, 8.892, 19.676], [3.82, 3.786, 22.299], [4.438, 3.752, 19.956], [3.24, 3.79, 17.994], [9.634, 8.307, 14.691], [-0.02, 9.029, 21.808], [7.951, 2.033, 22.002], [1.232, 2.033, 23.394], [2.378, 7.284, 23.824], [5.428, 5.719, 19.749], [8.395, 3.753, 17.86], [5.859, 8.864, 16.394], [9.48, 9.057, 17.864], [2.798, 7.319, 18.416], [5.985, 10.27, 11.027], [1.486, 7.38, 19.831], [3.944, 9.255, 11.73], [0.394, 5.802, 15.302], [5.64, 10.505, 13.058], [6.897, 9.068, 18.27], [9.537, 6.056, 17.56], [9.282, 0.257, 20.122], [4.145, 5.62, 18.239], [0.99, 2.862, 14.266], [0.224, 9.258, 16.212], [7.12, 7.363, 16.478], [3.708, 4.828, 11.408], [7.409, 6.405, 14.361], [1.604, 9.012, 17.951], [1.452, 8.609, 12.453], [4.131, 1.878, 18.042], [9.996, 8.362, 12.776], [3.746, 3.859, 13.362]]}, "notes_on_the_results": {"known_limit": "Where our DFT code holds a lanthanide's 4f shell in the core, it uses pslibrary's PAW files with an added f projector. That projector was set by agreement with VASP, so a repeat in VASP isn't wholly independent. "}, "run_times": ["melt and quench of 2 cells with the learned potential PET-MAD, 64 runs (167 atoms): 2,138 to 7,939 s each on 4 vCPUs (AMD EPYC, Intel Xeon).", "r²SCAN relaxation in our DFT code, 128 runs (167 atoms): 136 to 1,283 s each on 16 vCPUs (AMD EPYC, Intel Xeon).", "HSE06 single point in our DFT code, 4 runs (167 atoms): 531 to 1,352 s each on 16 vCPUs (AMD EPYC, Intel Xeon)."]}